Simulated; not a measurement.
{"formula": "NdSeF", "space_group": "P4/nmm", "property": "lattice thermal conductivity", "of": {"temperature_K": 300}, "method": {"name": "the phonons' Boltzmann equation with three-phonon, four-phonon and isotope scattering, and wave-like tunnelling between branches, on forces from r²SCAN", "program": "Our DFT code, phono3py 4.13 and FourPhonon 1.3, with our own scripts for the force constants", "known_error": "In our test of r²SCAN near 300 K on 44 crystals that are bonded in three dimensions, it lay typically 13% above single crystals' measured values and 50% above polycrystals', and one in ten was off by a factor of 2."}, "notes": ["The crystal is taken as perfectly ordered, and any mixing of its elements on one kind of site, as in a solid solution, would usually lower the conductivity, and greatly if their masses differ widely.", "The conductivity is a mean over directions, for the perfect lattice as it is at 0 K, whether or not that survives to this temperature.", "The force constants were fitted to the forces in 108 randomly displaced supercells, with Born charges found by perturbation theory in our DFT code with r²SCAN.", "The strongest bonds set the cubic forces' share, which says little of a loosely held atom.", "The carriers' medians are weighted by the heat that each mode carries, and that of the free path needn't be the product of the other two. These medians follow whichever modes still carry the heat, so more scattering can raise them.", "Branches are counted from the lowest at each wavevector.", "The phonons' mesh has 2,025 wavevectors, and a listed mode's share of the heat is that of all its equivalent wavevectors together. The modes nearest Γ also stand for the longer waves that the mesh misses, so their shares, and those of the lowest frequencies, depend on the mesh.", "Tunnelling between branches is in the conductivity, and is left out of the shares of the heat and of the medians.", "The grains' walls are taken to scatter every phonon. The values by axis within one grain have the bulk crystal's tunnelling.", "The 4f levels of Nd, which scatter phonons and hold heat in a real crystal, are left out.", "Wavevectors q are in the reciprocal axes of the conventional cell.", "Our tests of these vibrations against measurement had no crystal with a partly filled 4f shell in the core.", "The remaining notes are on the crystal's structure and ground state.", "Nd is calculated as trivalent, with its 4f electrons held in the core, so their moment and levels are left out. Its PAW file is pslibrary's, regenerated with an added f projector that was set by agreement with VASP.", "The gap in r²SCAN is typically 20 to 30% too narrow, by our tests."], "caution": "The crystal's structure or ground state is in some doubt; see the notes after the results.", "structure": {"origin_choice": 2, "cell": {"a": 4.042, "c": 7.156}, "sites": [["Nd", "2c", 0.25, 0.25, 0.2168], ["Se", "2c", 0.25, 0.25, 0.6474], ["F", "2a", 0.75, 0.25, 0]], "relaxed_in": "r²SCAN", "starting_structure": "a calculated one from the Materials Project"}, "values": {"conductivity_W_per_m_K": 4.5, "conductivity_by_axis_W_per_m_K": {"a": 4.8, "b": 4.8, "c": 3.9}, "isotopically_pure_conductivity_W_per_m_K": 4.5, "conductivity_in_100_nm_grains_W_per_m_K": 3.4, "conductivity_by_axis_within_one_100_nm_grain_W_per_m_K": {"a": 3.7, "b": 3.7, "c": 3.0}, "frequency_below_which_heat_is_carried_in_100_nm_grains_cm-1": {"50%": 80, "90%": 179}, "percent_of_heat_by_the_lowest_three_branches_in_100_nm_grains": 61, "lattice_thermal_diffusivity_mm2_per_s": 2.2, "isochoric_heat_capacity_MJ_per_m3_K": 1.99, "heat_carriers": {"median_free_path_nm": 16, "median_speed_km_per_s": 2.5, "median_lifetime_ps": 6.3, "percent_of_heat_capacity_that_carries_half_the_heat": 2.6}, "frequency_below_which_heat_is_carried_cm-1": {"50%": 68, "90%": 161}, "percent_of_heat_by_frequency_cm-1": {"0 to 25": 11, "25 to 50": 22, "50 to 75": 22, "75 to 100": 16, "100 to 125": 10, "125 to 150": 6, "150 to 175": 5, "175 to 200": 1, "200 to 225": 2, "225 to 250": 2, "over 250": 3}, "percent_of_heat_by_branch": {"1": 20, "2": 21, "3": 28, "4": 6, "5": 6, "6": 3, "7 to 18": 16}, "modes_that_carry_the_most_heat": [{"branch": 3, "at": "q = (1/15, 0, 0)", "equivalent_wavevectors": 4, "frequency_cm-1": 26, "speed_km_per_s": 4.7, "lifetime_ps": 67, "percent_of_heat": 4.6}, {"branch": 3, "at": "q = (1/15, 0, 1/9)", "equivalent_wavevectors": 8, "frequency_cm-1": 36, "speed_km_per_s": 4.7, "lifetime_ps": 22, "percent_of_heat": 2.5}, {"branch": 3, "at": "q = (0, 0, 1/9)", "equivalent_wavevectors": 2, "frequency_cm-1": 23, "speed_km_per_s": 4.4, "lifetime_ps": 67, "percent_of_heat": 1.8}, {"branch": 1, "at": "q = (1/15, 0, 1/9)", "equivalent_wavevectors": 8, "frequency_cm-1": 17, "speed_km_per_s": 2.3, "lifetime_ps": 66, "percent_of_heat": 1.8}, {"branch": 3, "at": "q = (1/15, 1/15, 1/9)", "equivalent_wavevectors": 8, "frequency_cm-1": 46, "speed_km_per_s": 4.8, "lifetime_ps": 15, "percent_of_heat": 1.5}, {"branch": 3, "at": "q = (1/15, 1/15, 0)", "equivalent_wavevectors": 4, "frequency_cm-1": 39, "speed_km_per_s": 4.9, "lifetime_ps": 22, "percent_of_heat": 1.4}, {"branch": 3, "at": "q = (2/15, 1/15, 1/9)", "equivalent_wavevectors": 16, "frequency_cm-1": 64, "speed_km_per_s": 4.5, "lifetime_ps": 8.7, "percent_of_heat": 1.4}, {"branch": 2, "at": "q = (1/15, 0, 0)", "equivalent_wavevectors": 4, "frequency_cm-1": 17, "speed_km_per_s": 3.0, "lifetime_ps": 44, "percent_of_heat": 1.2}], "heat_capacity_weighted_anharmonic_linewidth_percent_of_frequency": 2.3, "cubic_forces_at_classical_thermal_displacements_percent_of_harmonic": 15, "four_phonon_percent_of_heat_carrying_phonons_scattering": 6, "tunnelling_percent_of_conductivity": 3}, "ground_state": {"method": "r²SCAN", "program": "our DFT code", "energy_above_hull_meV_per_atom": 0, "magnetic_order_without_4f_moments": "none"}, "notes_on_the_results": {"notes": ["The conductivity would be 7% higher without four-phonon scattering, and 2% lower in the relaxation-time approximation.", "Our own correction for the longest sound waves, which phono3py's mesh samples poorly, gives 8% of the conductivity.", "Tunnelling isn't calculated again for the mean values without four-phonon scattering, with one isotope of each element and in grains, but is held at 0.13 W/(m K).", "By the fitted force constants, the lowest optical mode at Γ is 85 cm⁻¹, moving the atoms mostly perpendicular to c, with 79% of its kinetic energy on Nd and 21% on Se; and the lowest mode of the waves that double the cell, at Z, is 56 cm⁻¹, moving the atoms mostly perpendicular to c, with 75% of its kinetic energy on Nd and 16% on Se.", "A separate calculation of its harmonic spectrum, by frozen waves, found no imaginary mode at its own wavevectors.", "The remaining notes are on the crystal's structure and ground state.", "Only estimates put some other structures of this formula higher, so one may still be lower. They rest partly on a stored DFT result in VASP's r²SCAN+rVV10, shifted by a fit to the scale of our DFT code's r²SCAN, and partly on a structure that a learned potential relaxed, and DFT didn't."]}, "run_times": {"this_property": ["Drawing of randomly displaced supercells: 1 s on 4 vCPUs (AMD EPYC).", "Our DFT code, r²SCAN single point, 108 runs: from 9 s (18 atoms, 12 k-points) to 37 s (30 atoms, 16 k-points) on 4 vCPUs (AMD EPYC), summing to 36 min.", "Our DFT code, r²SCAN single point, 4 runs: from 11 s (18 atoms, 48 k-points) to 18 s (30 atoms, 3×3×3 k-mesh) on 16 vCPUs (AMD EPYC), summing to 56 s.", "Our DFT code, r²SCAN DFPT permittivity and Born charges with their ground state (6 atoms, 192 k-points, 384-point k-mesh for the field's response in a reduced basis, 864-point k-mesh for the sum of the electric susceptibility): 2.5 min on 4 vCPUs (AMD EPYC).", "phono3py and FourPhonon, phonon Boltzmann transport with three-phonon scattering and randomly sampled four-phonon processes, after a fit of force constants to given forces (6 atoms, 2,025 three-phonon q-points): 4.0 min on 16 vCPUs (Intel Xeon).", "Together these used 3.9 vCPU-hours."]}}